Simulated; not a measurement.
{"formula": "VPd5", "space_group": "Cmmm", "property": "plasma frequency and Fermi velocity", "method": {"name": "r²SCAN", "program": "The DFT code and BoltzTraP2 26.3.1", "known_error": "In our tests on 28 metals, its plasma frequencies missed the measured ones by 13% in the median and were mostly too high, most of all in the magnets Fe and FeSn, at 1.7 and 2.6 times the measured."}, "notes": ["BoltzTraP2 interpolated the bands from 14874 irreducible k-points. The sums over the Fermi surface are at 300 K, without spin–orbit coupling. The plasma frequency is Drude's, unscreened. All electrons are taken to have one mean free path λ, which isn't calculated. Correlations that make electrons heavier are left out.", "These are the figures of the magnetic order that is given, and can change much with that order.", "The remaining notes are on the crystal's structure and ground state.", "r²SCAN can give a metal moments that are too large, or that the real one lacks, and can choose the wrong order."], "structure": {"cell": {"a": 3.878, "b": 11.662, "c": 3.89}, "sites": [["V", "2a", 0, 0, 0], ["Pd", "2c", 0.5, 0, 0.5], ["Pd", "4i", 0, 0.3388, 0], ["Pd", "4j", 0, 0.1638, 0.5]], "relaxed_in": "r²SCAN", "starting_structure": "a calculated one, made by putting other elements into a structure from the Materials Project or the Crystallography Open Database and relaxing it with the learned potential PET-OMat"}, "values": {"plasma_frequency_eV": 3.86, "rms_fermi_velocity_1e5_m_per_s": 2.81, "resistivity_times_mean_free_path_1e-16_ohm_m2": 10.3, "lowest_plasma_frequency_eV": 2.69, "highest_plasma_frequency_eV": 4.38, "resistivity_times_mean_free_path_along_best_axis_1e-16_ohm_m2": 7.82, "resistivity_times_mean_free_path_along_worst_axis_1e-16_ohm_m2": 19.6}, "ground_state": {"method": "r²SCAN", "program": "dft", "energy_above_hull_meV_per_atom": 0, "magnetic_order": "antiferromagnetic"}, "notes_on_the_results": {"notes": ["The plasma frequency is 4.38 eV along a, 4.26 along c and 2.69 along b, with a root mean square of 3.86.", "The resistivity times λ is 7.82 × 10⁻¹⁶ Ω m² along a, 8.96 along c and 19.6 along b, with a harmonic mean of 10.3."]}, "run_times": {"this_property": ["r²SCAN single point with band energies, 77 runs (12 atoms, 486 k-points, spin-polarised): from 30 s (bands at 117 k-points) to 70 s (bands at 363 k-points) on 16 vCPUs, summing to 67 min.", "BoltzTraP2, band interpolation and Boltzmann transport, 4 runs (12 atoms, 22 bands): from 7 s (117 irreducible k-points) to 37 s (2,414 irreducible k-points) on 4 vCPUs (AMD EPYC), summing to 61 s.", "BoltzTraP2, band interpolation and Boltzmann transport, 2 runs (12 atoms, 22 bands): 2.4 min (6,852 irreducible k-points) and 12 min (14,874 irreducible k-points) on 32 vCPUs (AMD EPYC).", "Together these used 26 vCPU-hours."]}}